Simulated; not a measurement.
{"formula": "CdSiP2", "space_group": "I-42d", "property": "sound speeds, the Debye temperature, and rough estimates of the thermal conductivity", "method": {"name": "Christoffel's equation for sound, starting from the crystal as relaxed in RPBE", "program": "dft", "run_in": "RPBE", "by_quantity": ["Debye temperature, longitudinal speed of sound, transverse speed of sound: RPBE, from the elastic constants"], "in_general": "The elastic constants, from strained cells in the ground state's own method, give the speeds and the Debye temperature. Cahill's model gives the conductivity of a glass, and Slack's formula a rough one for the crystal, with no scattering calculated and the anharmonicity guessed from Poisson's ratio. In our test on 51 measured crystals, with r²SCAN's elastic constants, Slack's was typically off by a factor of 2.6, either way. The ground state's own program gives the stresses. Our own scripts fit the elastic constants to them, and apply the published formulas."}, "structure": {"cell": {"a": 5.784, "c": 10.64}, "sites": [["Cd", "4a", 0, 0, 0], ["Si", "4b", 0, 0, 0.5], ["P", "8d", 0.2974, 0.25, 0.125]], "relaxed_in": "RPBE", "starting_structure": "a calculated one from the Open Quantum Materials Database"}, "values": {"longitudinal_sound_speed_of_a_polycrystal_in_km/s": 5.63, "shear_sound_speed_of_a_polycrystal_in_km/s": 3.18, "Debye_mean_of_the_sound_speeds_in_km/s": 3.51, "highest_sound_speed_in_any_direction_in_km/s": 5.99, "lowest_sound_speed_in_any_direction_in_km/s": 2.5, "acoustic_impedance_of_a_polycrystal_in_MRayl": 21.3, "Debye_temperature_from_the_elastic_constants_in_K": 371, "least_lattice_thermal_conductivity_at_300_K_by_Cahill's_model_in_W/(m_K)": 0.76, "lattice_thermal_conductivity_at_300_K_by_Slack's_formula_in_W/(m_K)": 7.8}, "notes_on_the_results": {"notes": ["Sound, from the elastic constants by the DFT code's RPBE: in a polycrystal 5.63 km/s lengthwise and 3.18 in shear, from a bulk modulus of 68.7 GPa, a shear modulus of 38.3 GPa and a density of 3.78 g/cm³. Its acoustic impedance is 21.3 MRayl.", "The three waves' speeds in km/s are 5.36, 3.69 and 3.54 along a; 4.98, 3.69 and 3.69 along c. Over all directions they range from 2.50 to 5.99.", "Debye temperature: 371 K, from a mean speed of 3.51 km/s, which is over the single crystal's directions and weights the slowest waves most.", "Cahill's model gives 0.76 W/(m K) at 300 K for the conductivity that its lattice would have as a glass, which is roughly the least that it could have.", "Slack's formula gives 7.8 W/(m K) at 300 K, for 8 atoms in the primitive cell and a Grüneisen parameter of 1.58, which is only guessed from Poisson's ratio, 0.27. No scattering of phonons was calculated."]}, "run_times": {"this_calculation": ["RPBE relaxation in a fixed cell for the elastic constants, 4 runs (8 atoms, 5×5×5 k-mesh, 5 steps): 17 to 47 s each on 4 vCPUs, summing to 1.9 min."]}}